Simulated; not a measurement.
{"formula": "Ti3IrN", "space_group": "Pm-3m", "property": "relaxed structure and formation energy", "method": {"name": "r²SCAN", "program": "dft", "known_error": "On compounds other than oxides and halides in our tests, it missed measured formation enthalpies by 0.06 eV per atom and volumes by 1.6% on average. Its competing phases and elements may have used any of our builds. Put on one zero, their energies agreed within 0.13 meV per atom in nine of ten, but about one magnetic run in fifty ended in another state."}, "notes": ["A learned potential took the relaxation's first steps, and DFT finished it. No distortion of lower symmetry was looked for, except any that an order of spins or orbitals brings, so the crystal may be unstable against one.", "The values with spin–orbit coupling rest on a further run, with no atom moved. All the others leave it out.", "The hull is built from a list of measured and predicted phases of these elements, in the same method. Most of those were relaxed by a learned potential and then loosely by DFT, which in a few left the potential's cell as it was.", "In our tests the cohesive energies of 22 transition metals missed by 0.4 eV per atom on average, and a compound carries its elements' errors in proportion.", "The states at the Fermi level are averaged over about 0.1 eV.", "The formation energy is relative to ω-Ti (lower in r²SCAN than its usual form), fcc Ir and N₂ molecules."], "values": {"formation_energy_eV_per_atom": -1.219, "energy_above_hull_meV_per_atom": 91, "cohesive_energy_eV_per_atom": 6.41, "band_gap_eV": 0.0, "states_at_fermi_level_per_eV_per_atom": 0.59, "unenhanced_sommerfeld_coefficient_mJ_per_K2_per_mol_of_atoms": 1.4, "density_g_per_cm3": 8.64, "volume_Å3_per_atom": 13.45, "magnetic_order": "none", "formation_energy_with_spin_orbit_eV_per_atom": -1.224, "band_gap_with_spin_orbit_eV": 0.0, "states_at_fermi_level_with_spin_orbit_per_eV_per_atom": 0.63, "dimensions_of_bonding": 3, "is_polar": false, "nearest_neighbours_Å": {"Ti–N": 2.03, "Ti–Ir": 2.88}, "neighbours": {"Ti": "2 N at 2.03 Å (180° apart), 8 Ti at 2.88 Å and 4 Ir at 2.88 Å", "Ir": "12 Ti at 2.88 Å [cuboctahedron]", "N": "6 Ti at 2.03 Å [NTi₆ octahedron]"}, "lowest_mixture_of_other_formulas": [{"formula": "Ti2Ir", "space_group": "I4/mmm", "share_of_atoms": 0.4, "formation_energy_eV_per_atom": -0.781, "structure_is_by_analogy": true}, {"formula": "Ti6N5", "space_group": "C2/m", "share_of_atoms": 0.367, "formation_energy_eV_per_atom": -1.854, "structure_is_from": "Alexandria"}, {"formula": "Ti4Ir2N", "space_group": "Fd-3m", "share_of_atoms": 0.233, "formation_energy_eV_per_atom": -1.186, "structure_is_by_analogy": true}], "energy_above_that_mixture_meV_per_atom": 50}, "structure": {"cell": {"a": 4.067}, "sites": [["Ti", "3c", 0, 0.5, 0.5], ["Ir", "1a", 0, 0, 0], ["N", "1b", 0.5, 0.5, 0.5]], "relaxed_in": "r²SCAN", "before_relaxation": {"source": "a calculated one from the Alexandria database", "space_group": "Pm-3m", "cell": {"a": 4.087}, "sites": [["Ti", "3c", 0, 0.5, 0.5], ["Ir", "1a", 0, 0, 0], ["N", "1b", 0.5, 0.5, 0.5]]}}, "notes_on_the_results": {"notes": ["The crystal lies 91 meV per atom above another structure of this formula, one from Alexandria in space group Imma. That structure has a formation energy of −1.310 eV per atom and 13.6 Å³ per atom, and is listed with 10 atoms in its primitive cell. On its own mesh of k-points, that structure's gap is zero in r²SCAN.", "No lower state came from starting with parallel spins."]}, "run_times": {"relaxation_and_ground_state": ["The learned potential PET-MAD, first guess at the structure, which DFT may not use (5 atoms): 10 s on 4 vCPUs (Intel Xeon).", "r²SCAN single point, 5 runs (5 atoms): from 5 s (500 k-points, light settings) to 8 s (500 k-points, spin-polarised, light settings) on 4 vCPUs (Intel Xeon), summing to 33 s.", "r²SCAN relaxation (5 atoms, 9×9×9 k-mesh, 4 steps): 7 s on 4 vCPUs (Intel Xeon).", "r²SCAN single point with band energies (5 atoms, 686 k-points, bands at 140 k-points): 11 s on 4 vCPUs (Intel Xeon).", "r²SCAN single point with density of states (5 atoms, 256 k-points, 2,048-point k-mesh for the density of states): 8 s on 4 vCPUs (Intel Xeon).", "r²SCAN+SOC single point with density of states (5 atoms, 256 k-points, 2,048-point k-mesh for the density of states): 15 s on 4 vCPUs (Intel Xeon).", "Together these used 5.6 vCPU-minutes."]}}